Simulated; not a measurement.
{"formula": "BaAgCoF6", "space_group": "P1", "property": "effective masses", "method": {"name": "r²SCAN+U without spin–orbit coupling or phonons, as the bare bands' conductivity masses, averaged over each edge's carriers at 300 K", "program": "The DFT code and BoltzTraP2 26.3.1"}, "notes": ["A carrier's mass is the harmonic mean over directions.", "The distance to the next band is the least at one k-point, among the states within 0.1 eV of the edge.", "The moments are held in their order, which a real crystal may have lost at 300 K. Another order, even of nearly the same energy, can halve or double a heavy mass.", "Values are capped at 50 mₑ. A heavier mass is only rough, and the interpolation's noise can make it far too light.", "These masses can depend strongly on the U, and with the same U two codes differed by a quarter in one of our tests. Real carriers in such a crystal may hop as small polarons, which are left out.", "The remaining notes are on the crystal's structure and ground state.", "In our tests on five chlorides and bromides, the gap in r²SCAN with a U was up to 1.5 eV too narrow. We have tested no fluoride, whose gap may be several eV too narrow.", "r²SCAN+U can choose the wrong magnetic order, or give one to a crystal that really has none.", "With a U, an order of the d orbitals can distort a crystal far more than it really does."], "caution": "Some of these results are doubtful; see the notes after them.", "values": {"electron_mass_mₑ": "over 50", "electron_masses_by_direction_mₑ": {"along a": 36, "along c": "over 50", "normal to the ac plane": "over 50"}, "electron_density_of_states_mass_mₑ": 21, "effective_density_of_conduction_states_at_300_K_per_cm3": 2.4e+21, "distance_to_the_next_conduction_band_of_its_spin_eV": 0.07, "hole_mass_mₑ": 7.1, "hole_masses_by_direction_mₑ": {"at 11° from b": 3.0, "at 11° from the normal to the ab plane": 13, "along a": "over 50"}, "hole_density_of_states_mass_mₑ": 20, "effective_density_of_valence_states_at_300_K_per_cm3": 2.3e+21, "distance_to_the_next_valence_band_of_its_spin_eV": 0.0}, "structure": {"cell": {"a": 4.513, "b": 5.594, "c": 5.594, "alpha": 61.21, "beta": 89.8, "gamma": 89.51}, "sites": [["Ag", "1a", 0, 0, 0], ["Ba", "1a", 0.53, 0.6694, 0.6748], ["Co", "1a", 0.2258, 0.3326, 0.3377], ["F", "1a", 0.0101, 0.9944, 0.545], ["F", "1a", 0.0118, 0.4475, 0.9959], ["F", "1a", 0.4558, 0.6684, 0.1509], ["F", "1a", 0.4593, 0.1963, 0.6709], ["F", "1a", 0.4742, 0.1533, 0.2071], ["F", "1a", 0.9977, 0.5378, 0.4512]], "relaxed_in": "r²SCAN+U (U = 2.3 eV on Co)", "starting_structure": "a calculated one from the Alexandria database"}, "ground_state": {"method": "r²SCAN+U", "program": "dft", "energy_above_hull_meV_per_atom": 20, "magnetic_order": "antiferromagnetic"}, "notes_on_the_results": {"notes": ["Electrons: 36.5 mₑ along a, 69 along c and 9600 normal to the ac plane, with a harmonic mean of 72. Their density-of-states mass, with all bands and valleys, is 20.9 mₑ. At the edge's own wavevector, the next band of its spin lies 0.13 eV higher. Among the states within 0.1 eV of the edge, that vertical distance falls to about 0.07 eV.", "Holes: 2.97 mₑ at 11° from b, 12.7 at 11° from the normal to the ab plane and 170 along a, with a harmonic mean of 7.13. Their density-of-states mass, with all bands and valleys, is 20.1 mₑ. At the edge's own wavevector, the next band of its spin lies 0.03 eV lower. Among the states within 0.1 eV of the edge, that vertical distance falls to zero.", "The gap of these bands, 1.70 eV, is well under HSE06's, 3.35, but HSE06 can overstate the gaps of such compounds, so either may be the nearer.", "The magnetic cell is twice as large as the crystal's primitive cell. That folds the bands, so the next band can be the same one, brought from another wavevector.", "The remaining notes are on the crystal's structure and ground state.", "The crystal's relaxation began in space group P312 with 9 atoms in the primitive cell, and didn't keep that symmetry.", "Against the structure on which the magnetic orders were first compared, the lowest one's relaxation strains the crystal by up to 1.3% and shifts atoms by up to 0.84 Å."], "on_the_method": {"known_error": "We have no test on magnets or on bands as narrow as its electrons' and holes', whose masses depend strongly on the functional and the U, and whose real carriers often hop as small polarons."}}, "run_times": {"this_property": ["r²SCAN+U single point with band energies, 5 runs (18 atoms, 160 k-points, spin-polarised): from 65 s (bands at 106 k-points) to 2.2 min (bands at 320 k-points) on 16 vCPUs (AMD EPYC), summing to 8.5 min.", "BoltzTraP2, band interpolation and Boltzmann transport (18 atoms, 24 bands, 636 irreducible k-points): 18 s on 4 vCPUs (AMD EPYC).", "Together these used 2.3 vCPU-hours."]}}